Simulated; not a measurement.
{"formula": "MoNi2Pt6", "space_group": "C2/m", "property": "magnetic ground state among collinear orders", "method": {"name": "r²SCAN", "program": "dft", "known_error": "On metals of V to Ni other than oxides and halides in our tests, it told rightly whether a magnet has a net moment or is an antiferromagnet in 82 of 96, made strong magnets' net moments 14% too large on average, and gave moments to 13 of 22 that have no magnetic order. Its competing phases and elements may have used any of our builds. Put on one zero, their energies agreed within 0.13 meV per atom in nine of ten, but about one magnetic run in fifty ended in another state."}, "notes": ["The values leave out spin–orbit coupling."], "structure": {"cell": {"a": 8.628, "b": 3.827, "c": 8.2, "beta": 108.62}, "sites": [["Mo", "2a", 0, 0, 0], ["Ni", "4i", 0.3416, 0, 0.7859], ["Pt", "4i", 0.002, 0, 0.678], ["Pt", "4i", 0.3319, 0, 0.4444], ["Pt", "4i", 0.3341, 0, 0.1061]], "relaxed_in": "r²SCAN", "starting_structure": "a calculated one from the Alexandria database"}, "values": {"magnetic_order": "none", "kind_of_order_is_decided_in_this_method": true, "net_moment_μB_per_formula_unit": 0.0}, "ground_state": {"method": "r²SCAN", "program": "dft", "energy_above_hull_meV_per_atom": 40}, "notes_on_the_results": {"notes": ["No lower state came from starting with parallel or opposed spins."]}}